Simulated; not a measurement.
{"formula": "Y6NiIr", "space_group": "Pmc2_1", "property": "relaxed structure and formation energy", "method": {"name": "r²SCAN", "program": "dft", "known_error": "On alloys and other crystals with few anions or none in our tests, it missed measured formation enthalpies by 0.05 eV per atom and volumes by 1.5% on average. Its competing phases and elements may have used any of our builds. Put on one zero, their energies agreed within 0.13 meV per atom in nine of ten, but about one magnetic run in fifty ended in another state."}, "notes": ["A learned potential took the relaxation's first steps, and DFT finished it. No distortion of lower symmetry was looked for, except any that an order of spins or orbitals brings, so the crystal may be unstable against one.", "The values with spin–orbit coupling rest on a further run, with no atom moved and the spins started along c. All the others leave it out.", "The hull is built from a list of measured and predicted phases of these elements, in the same method. Most of those were relaxed by a learned potential and then loosely by DFT, which in a few left the potential's cell as it was.", "In our tests the cohesive energies of 22 transition metals missed by 0.4 eV per atom on average, and a compound carries its elements' errors in proportion.", "The states at the Fermi level are averaged over about 0.1 eV.", "A label such as Y1 counts that element's sites, in the structure's order.", "The formation energy is relative to hcp Y (ferromagnetic in r²SCAN, unlike the real metal; the moments lower that metal by about 40 meV per Y atom), ferromagnetic fcc Ni and fcc Ir.", "Our list of phases has no other structure of this formula, so none was compared."], "caution": "Some of these results are doubtful; see the notes after them.", "values": {"formation_energy_eV_per_atom": -0.394, "energy_above_hull_meV_per_atom": 8, "cohesive_energy_eV_per_atom": 4.96, "band_gap_eV": 0.0, "states_at_fermi_level_per_eV_per_atom": 1.01, "unenhanced_sommerfeld_coefficient_mJ_per_K2_per_mol_of_atoms": 2.37, "density_g_per_cm3": 6.03, "volume_Å3_per_atom": 27.0, "magnetic_order": "ferromagnetic", "kind_of_order_is_decided_in_this_method": true, "net_moment_μB_per_formula_unit": 0.79, "formation_energy_with_spin_orbit_eV_per_atom": -0.39, "band_gap_with_spin_orbit_eV": 0.0, "states_at_fermi_level_with_spin_orbit_per_eV_per_atom": 1.05, "dimensions_of_bonding": 3, "is_polar": true, "nearest_neighbours_Å": {"Y–Ir": 2.72, "Y–Ni": 2.74}, "neighbours": {"Y1": "2 Ni at 2.74 and 2.85 Å (140° apart) and 10 Y at 3.56 to 3.78 Å", "Y2": "2 Ir at 2.72 and 2.83 Å (138° apart) and 10 Y at 3.55 to 3.80 Å", "Y3": "2 Ni at 2.79 and 2.88 Å (99° apart), 1 Ir at 3.39 Å and 10 Y at 3.52 to 3.73 Å", "Y4": "2 Ir at 2.83 and 2.88 Å (100° apart), 1 Ni at 3.41 Å and 10 Y at 3.54 to 3.72 Å", "Ni": "8 Y (6 at 2.74 to 2.88 and 2 at 3.41 Å)", "Ir": "8 Y (6 at 2.72 to 2.88 and 2 at 3.39 Å)"}, "lowest_mixture_of_other_formulas": [{"formula": "Y3Ni", "space_group": "Pnma", "share_of_atoms": 0.5, "formation_energy_eV_per_atom": -0.206, "structure_is_from": "the Materials Project"}, {"formula": "Y5Ir2", "space_group": "C2/c", "share_of_atoms": 0.438, "formation_energy_eV_per_atom": -0.685, "structure_is_from": "the Materials Project"}, {"formula": "Y", "share_of_atoms": 0.062}], "energy_above_that_mixture_meV_per_atom": 8}, "structure": {"cell": {"a": 9.606, "b": 6.392, "c": 7.037}, "sites": [["Y", "2a", 0, 0.1085, 0], ["Y", "2b", 0.5, 0.3879, 0.0741], ["Y", "4c", 0.1831, 0.4269, 0.3671], ["Y", "4c", 0.3158, 0.0688, 0.7109], ["Ni", "2a", 0, 0.3046, 0.6539], ["Ir", "2b", 0.5, 0.2021, 0.4213]], "relaxed_in": "r²SCAN", "before_relaxation": {"source": "a guess, made by putting other elements into another crystal's structure, and relaxing or resizing it with learned potentials", "space_group": "Pmc2_1", "cell": {"a": 9.497, "b": 6.401, "c": 7.071}, "sites": [["Y", "2a", 0, 0.1088, 0], ["Y", "2b", 0.5, 0.384, 0.0784], ["Y", "4c", 0.1834, 0.4286, 0.3684], ["Y", "4c", 0.3154, 0.0674, 0.7142], ["Ni", "2a", 0, 0.2973, 0.654], ["Ir", "2b", 0.5, 0.2062, 0.4268]]}}, "notes_on_the_results": {"notes": ["The relaxed crystal is itself among the listed phases, one built by analogy with a form of Y₆CoNi.", "DFT often gives a metal weak moments that the real one lacks, so this one's may not be real."]}, "run_times": {"relaxation_and_ground_state": ["The learned potential PET-OMat, first guess at the structure, which DFT may not use (16 atoms): 12 s on 4 vCPUs (AMD EPYC).", "r²SCAN single point, 2 runs (16 atoms): 36 s (96 k-points, light settings) and 76 s (24 k-points, spin-polarised) on 4 vCPUs (AMD EPYC).", "r²SCAN single point, 12 runs (16 atoms): from 27 s (216 k-points) to 2.3 min (240 k-points, spin-polarised) on 16 vCPUs, summing to 13 min.", "r²SCAN relaxation, 2 runs (16 atoms, 96 k-points, 7 steps): 31 s and 1.8 min (spin-polarised) on 16 vCPUs (AMD EPYC).", "r²SCAN single point with band energies (16 atoms, 240 k-points, bands at 126 k-points, spin-polarised): 3.0 min on 16 vCPUs (AMD EPYC).", "r²SCAN single point with density of states (16 atoms, 54 k-points, 432-point k-mesh for the density of states, spin-polarised): 69 s on 16 vCPUs (AMD EPYC).", "r²SCAN+SOC single point with density of states (16 atoms, 54 k-points, 432-point k-mesh for the density of states): 3.2 min on 16 vCPUs (AMD EPYC).", "Together these used 6.2 vCPU-hours."]}}